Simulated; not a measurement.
{"formula": "SrSb2O6", "space_group": "P-31m", "property": "surface energy and band edges", "of": {"face": "(0 0 0 1)", "termination": "half a plane of Sr, with 3 O at 1.59 Å beneath it as cut"}, "method": {"name": "r²SCAN on a slab, with HSE06 for the band edges that are marked so", "program": "dft", "known_error": "In our tests on ten faces, ionisation energies were on average 0.4 eV off in HSE06 and 0.8 in r²SCAN, and up to 1.1 and 1.7 too low (MgO), and seven faces' affinities 0.3 and 0.4 eV off on average, and up to 0.9 and 1.2; the surface energy is untested."}, "notes": ["The band edges are the crystal's own, and leave out the face's states in the gap.", "The cut leaves half of one plane on each side, and a face that ends in a whole plane can have very different values.", "The cut breaks 12.4 Sr–O (2.55 Å) bonds per nm², for the two new faces together.", "The slab is bare and stoichiometric. A learned potential (PET-OMat) chose its cut and starting positions, from which r²SCAN relaxed it, with its middle held. A reconstruction may have been missed.", "The values leave out spin–orbit coupling.", "The remaining notes are on the crystal's structure and ground state.", "The gap in r²SCAN is typically 20 to 30% too narrow, by our tests."], "values": {"surface_energy_J_per_m2": 0.92, "ionisation_energy_eV": 5.22, "electron_affinity_eV": 1.49, "ionisation_energy_hse06_eV": 6.05, "electron_affinity_hse06_eV": 1.22, "gap_at_face_eV": 3.49, "filled_surface_states_above_valence_top_eV": 0.23, "tensile_surface_stress_averaged_over_directions_N_per_m": -1.1, "outer_atoms_move_out_from_slab_middle_A": {"Sr": -0.47}}, "structure": {"cell": {"a": 5.291, "c": 5.397}, "sites": [["Sr", "1a", 0, 0, 0], ["Sb", "2d", "1/3", "2/3", 0.5], ["O", "6k", 0.3771, 0, 0.2951]], "relaxed_in": "r²SCAN", "starting_structure": "a measured one from the Crystallography Open Database", "slab": {"atoms": 72, "thickness_A": 21.6, "surface_cell": {"a": 5.29, "b": 9.16, "gamma": 90.0}}}, "ground_state": {"method": "r²SCAN", "program": "dft", "energy_above_hull_meV_per_atom": 0, "magnetic_order": "none"}, "run_times": {"this_property": ["The learned potential PET-OMat, first guess at the structure, which DFT may not use (9 atoms): 9 s on 4 vCPUs (AMD EPYC).", "The learned potential PET-OMat, screening and relaxations of candidate slabs, 3 runs (at most 128 atoms): from 62 s (1 face) to 8.9 min (12 faces) on 16 vCPUs (AMD EPYC), summing to 11 min.", "r²SCAN relaxation in a fixed cell, 6 runs (cell with vacuum): from 16 s (27 atoms, 12 k-points, 5 steps) to 45 s (90 atoms, 8 k-points, 4 steps) on 16 vCPUs (AMD EPYC), summing to 2.9 min.", "r²SCAN single point, 8 runs (cell with vacuum): from 7 s (27 atoms, 12 k-points) to 34 s (90 atoms, 8 k-points) on 16 vCPUs (AMD EPYC), summing to 2.6 min.", "r²SCAN single point (27 atoms, 6 k-points, cell with vacuum): 21 s on 4 vCPUs (AMD EPYC).", "r²SCAN single point, 3 runs: from 5 s (9 atoms, 84 k-points) to 26 s (18 atoms, 48 k-points) on 4 vCPUs, summing to 41 s.", "r²SCAN single point with band energies, 3 runs (cell with vacuum): from 39 s (45 atoms, 12 k-points, bands at 29 k-points) to 73 s (90 atoms, 8 k-points, bands at 22 k-points) on 16 vCPUs (AMD EPYC), summing to 2.8 min.", "r²SCAN single point with band energies (9 atoms, 4×4×4 k-mesh, bands at 1 k-point): 7 s on 4 vCPUs (AMD EPYC).", "HSE06 single point with band energies (9 atoms, 4×4×4 k-mesh, bands at 1 k-point): 9 s on 16 vCPUs (AMD EPYC 9R45).", "HSE06 single point, 3 runs (6 k-points, cell with vacuum): from 31 s (27 atoms) to 99 s (54 atoms) on 16 vCPUs (AMD EPYC), summing to 3.6 min.", "Together these used 6.3 vCPU-hours.", "These runs were for 3 cuts of its faces together."]}}